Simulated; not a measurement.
{"formula": "Zr2VMo3", "space_group": "R-3m", "property": "surface energy and work function", "of": {"face": "(0 1 -1 2)", "termination": "half a plane of VMo, with Zr at 0.94 Å beneath it as cut"}, "method": {"name": "r²SCAN on a slab", "program": "dft", "known_error": "In our r²SCAN tests, work functions were 0.2 eV too low on average and up to 0.7 (37 faces of 16 crystals), and five elements' mean surface energies within 21% of measurement; compounds' are untested."}, "notes": ["The surface stress is rough: in our test on one face of a metal, it went from 0.8 to 1.9 N/m with the mesh and the thickness.", "The cut leaves half of one plane on each side, and a face that ends in a whole plane can have very different values.", "The slab is bare and stoichiometric. A learned potential (PET-OMat) chose its cut and starting positions, from which r²SCAN relaxed it. A reconstruction may have been missed, and no other thickness was tried."], "structure": {"cell": {"a": 5.317, "c": 13.082}, "sites": [["Zr", "6c", 0, 0, 0.375], ["V", "3a", 0, 0, 0], ["Mo", "9d", 0.5, 0, 0.5]], "relaxed_in": "r²SCAN", "starting_structure": "a calculated one from the Alexandria database", "slab": {"atoms": 48, "thickness_A": 15.1, "surface_cell": {"a": 5.33, "b": 10.63, "gamma": 90.0}}}, "values": {"surface_energy_J_per_m2": 2.69, "work_function_eV": 3.71, "tensile_surface_stress_averaged_over_directions_N_per_m": 3.1, "outer_atoms_move_out_from_slab_middle_A": {"Mo": -0.17, "V": -0.22}}, "ground_state": {"method": "r²SCAN", "program": "dft", "energy_above_hull_meV_per_atom": 0, "magnetic_order": "none"}, "notes_on_the_results": {"notes": ["The cut breaks 24.7 Zr–Mo (3.12 to 3.13 Å), 10.6 Zr–V (3.12 Å), 7.1 Mo–Mo (2.66 Å), 7.1 V–Mo (2.67 Å) and 7.1 Zr–Zr (3.26 to 3.27 Å) bonds per nm², for the two new faces together.", "Another cut of this face gives 2.75 J/m², as the mean of its two sides."]}, "run_times": {"this_property": ["The learned potential PET-OMat, first guess at the structure, which DFT may not use (6 atoms): 9 s on 4 vCPUs (AMD EPYC).", "The learned potential PET-OMat, screening and relaxations of candidate slabs, 4 runs (at most 112 atoms): from 37 s (1 face) to 2.1 min (12 faces) on 16 vCPUs, summing to 4.5 min.", "r²SCAN relaxation in a fixed cell, 6 runs (cell with vacuum): from 26 s (24 atoms, 49 k-points, 6 steps) to 2.0 min (48 atoms, 28 k-points, 7 steps) on 16 vCPUs (AMD EPYC), summing to 7.4 min.", "r²SCAN single point, 9 runs: from 27 s (24 atoms, 121 k-points, cell with vacuum) to 90 s (48 atoms, 66 k-points, cell with vacuum) on 16 vCPUs, summing to 9.8 min.", "r²SCAN single point, 3 runs (6 atoms): from 39 s (1,815 k-points) to 3.3 min (2,178 k-points) on 4 vCPUs, summing to 6.6 min.", "Together these used 6.2 vCPU-hours.", "These runs were for 6 cuts of its faces together."]}}